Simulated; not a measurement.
{"formula": "Cs2PtSb2", "space_group": "Cmcm", "property": "Mössbauer parameters", "of": {"nucleus": "121Sb"}, "method": {"name": "r²SCAN+rVV10", "program": "dft", "known_error": "In our tests its isomer shifts missed 16 measured ones by 0.5 mm/s on average, and its quadrupole couplings missed 83 measured ones of various elements, three of them Sb's, by 10% in the median."}, "notes": ["The parameters are for atoms at rest. Velocities are for the γ ray of 37.13 keV. The coupling is eQVzz, for the ground level's tabulated quadrupole moment Q of −543 mb (Stone, IAEA, INDC(NDS)-0833, 2021).", "The isomer shift is against InSb, from the density at the nucleus by a straight line that is fitted to the measured shifts of 16 sites. In our tests that line put InSb itself at +0.47 mm/s, and not at zero. How well it ranks similar crystals hasn't been tested.", "Spin–orbit coupling is left out, which can move the gradients at and beside Pt and Sb. In our tests it moved some heavy elements' by next to nothing, and Bi's in Bi₂Se₃ by over half.", "The remaining notes are on the crystal's structure and ground state.", "Without spin–orbit coupling, a narrow gap in r²SCAN+rVV10 of a compound of Sb, Te, Hg or Tl can be too wide as well as too narrow."], "structure": {"cell": {"a": 7.438, "b": 15.009, "c": 6.873}, "sites": [["Cs", "4c", 0, 0.1972, 0.25], ["Cs", "4c", 0, 0.6042, 0.25], ["Pt", "4a", 0, 0, 0], ["Sb", "8g", 0.1884, 0.9015, 0.25]], "relaxed_in": "r²SCAN+rVV10", "starting_structure": "a calculated one from the Materials Project"}, "values": {"sites": {"Sb": {"isomer_shift_mm_per_s": 0.03, "quadrupole_coupling_mm_per_s": -9.79, "Vzz_1e21_V_per_m2": 22.3, "asymmetry": 0.26, "Vzz_axis": "at 72° to its shortest bond (to Pt)"}}}, "ground_state": {"method": "r²SCAN+rVV10", "program": "dft", "energy_above_hull_meV_per_atom": 0, "magnetic_order": "none"}, "notes_on_the_results": {"notes": ["By Löwdin's projections, Sb's valence shell holds 1.63 s and 3.50 p electrons, of which the p orbital along the axis of Vzz holds 0.99 electrons, and the two across it 1.25 each on average. These counts move charge from anions to cations, so they compare only between sites with like neighbours, and to about 0.03 electron. In our tests such counts followed large changes of a gradient, but not always those of about 10%. In a few test crystals an s electron was worth about −19 mm/s of shift, and a p electron +1."]}, "run_times": {"this_property": ["r²SCAN+rVV10 single point with electric field gradients (10 atoms, 96 k-points): 23 s on 4 vCPUs (AMD EPYC).", "r²SCAN+rVV10 single point (10 atoms, 96 k-points): 30 s on 4 vCPUs (AMD EPYC).", "Together these used 3.5 vCPU-minutes."]}}